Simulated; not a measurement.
{"formula": "C15H12AuNO2", "space_group": "P-1", "property": "effective masses", "method": {"name": "r²SCAN+rVV10 without spin–orbit coupling or phonons, as the bare bands' conductivity masses, averaged over each edge's carriers at 300 K", "program": "The DFT code and BoltzTraP2 26.3.1"}, "notes": ["A carrier's mass is the harmonic mean over directions.", "The distance to the next band is the least at one k-point, among the states within 0.1 eV of the edge.", "A density-of-states mass gives the effective density of states at 300 K, and can lie under the conductivity mass where a band isn't parabolic.", "Spin–orbit coupling on its heavy atoms can change the masses markedly.", "Values are capped at 50 mₑ. A heavier mass is only rough, and the interpolation's noise can make it far too light.", "Coordinates of k are in the reciprocal axes of the conventional cell.", "The remaining notes are on the crystal's structure and ground state.", "In a crystal of molecules, the gap in r²SCAN+rVV10 was typically 35 to 45% narrower than by G₀W₀ in our tests."], "caution": "Some of these results are doubtful; see the notes after them.", "values": {"electron_mass_mₑ": 1.7, "electron_masses_by_direction_mₑ": {"at 9° from [110]": 0.97, "at 17° from [1−10]": 1.5, "at 3° from the normal to the ab plane": 13}, "electron_density_of_states_mass_mₑ": 1.7, "effective_density_of_conduction_states_at_300_K_per_cm3": 5.5e+19, "conduction_bottom_at": "zone-boundary point k = (0, 0, 0.5)", "distance_to_the_next_conduction_band_eV": 0.63, "hole_mass_mₑ": 16, "hole_masses_by_direction_mₑ": {"at 3° from b": 6.1, "at 26° from the normal to the bc plane": "over 50", "at 8° from [10−1]": "over 50"}, "hole_density_of_states_mass_mₑ": 8.2, "effective_density_of_valence_states_at_300_K_per_cm3": 5.9e+20, "valence_top_at": "Γ", "distance_to_the_next_valence_band_eV": 0.25}, "structure": {"cell": {"a": 5.975, "b": 6.816, "c": 15.655, "alpha": 97.02, "beta": 92.99, "gamma": 89.79}, "sites": [["N", "2i", 0.063, 0.2657, 0.3949], ["H", "2i", 0.1179, 0.186, 0.7484], ["H", "2i", 0.0742, 0.7945, 0.3926], ["H", "2i", 0.1347, 0.323, 0.2368], ["H", "2i", 0.1368, 0.7594, 0.8893], ["H", "2i", 0.2185, 0.0746, 0.0041], ["H", "2i", 0.2292, 0.3343, 0.0384], ["H", "2i", 0.3414, 0.8744, 0.5958], ["H", "2i", 0.3489, 0.4516, 0.7344], ["H", "2i", 0.3896, 0.0416, 0.2787], ["H", "2i", 0.4518, 0.2192, 0.9788], ["H", "2i", 0.4612, 0.5763, 0.1257], ["H", "2i", 0.5067, 0.9031, 0.8672], ["Au", "2i", 0.4212, 0.3203, 0.5488], ["C", "2i", 0.029, 0.7385, 0.7556], ["C", "2i", 0.0555, 0.7192, 0.0931], ["C", "2i", 0.0508, 0.7561, 0.2552], ["C", "2i", 0.0903, 0.7718, 0.6737], ["C", "2i", 0.1591, 0.6981, 0.1792], ["C", "2i", 0.1616, 0.7443, 0.3348], ["C", "2i", 0.1806, 0.7851, 0.8252], ["C", "2i", 0.2012, 0.292, 0.4503], ["C", "2i", 0.2725, 0.218, 0.988], ["C", "2i", 0.2997, 0.8489, 0.6602], ["C", "2i", 0.3762, 0.6224, 0.1843], ["C", "2i", 0.3894, 0.864, 0.8126], ["C", "2i", 0.3822, 0.6726, 0.3416], ["C", "2i", 0.4488, 0.8951, 0.7306], ["C", "2i", 0.4829, 0.608, 0.2639], ["O", "2i", 0.1662, 0.2542, 0.9068], ["O", "2i", 0.1605, 0.7146, 0.0281]], "relaxed_in": "r²SCAN+rVV10", "starting_structure": "a measured one from the Crystallography Open Database"}, "ground_state": {"method": "r²SCAN+rVV10", "program": "dft", "energy_above_hull_meV_per_atom": 263, "magnetic_order": "none"}, "notes_on_the_results": {"notes": ["The valence band comes within 0.02 eV of its top at the zone-boundary point k = (0, 0, 0.5) too.", "Holes, whose edge lies at Γ: 6.06 mₑ at 3° from b, 61 at 26° from the normal to the bc plane and 120 at 8° from [10−1], with a harmonic mean of 15.8. Their band comes within 0.02 eV of that edge at the zone-boundary point k = (0, 0, 0.5), where the gap counts as direct. Their density-of-states mass, with all bands and valleys, is 8.19 mₑ. At the edge's own wavevector, the next band lies 0.26 eV lower. Among the states within 0.1 eV of the edge, that vertical distance falls to about 0.25 eV.", "The remaining notes are on the crystal's structure and ground state.", "Its volume ends 6% smaller than in the measured structure from which it began. The calculation leaves out thermal and zero-point expansion."], "on_the_method": {"known_error": "We have no test on crystals of molecules or on bands as narrow as its holes', whose masses depend strongly on the functional, and whose real carriers often hop as small polarons."}}, "run_times": {"this_property": ["r²SCAN+rVV10 single point with band energies, 5 runs (62 atoms, 16 k-points): from 12 s (bands at 50 k-points) to 1.9 min (bands at 320 k-points) on 16 vCPUs, summing to 5.2 min.", "BoltzTraP2, band interpolation and Boltzmann transport (62 atoms, 4 bands, 415 irreducible k-points): 4 s on 4 vCPUs (AMD EPYC).", "Together these used 84 vCPU-minutes."]}}